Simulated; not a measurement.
{"formula": "LaCuGa6", "space_group": "P4/mmm", "property": "optical response and colour of a metal", "method": {"name": "r²SCAN", "program": "dft", "known_error": "In our tests on 21 metals, its reflectance near 633 nm missed the measured one by 4 percentage points in the median, but by 19 to 28 in copper, TiN and AuAl₂, and in an earlier test by 38 in VN."}, "notes": ["The spectrum is that of independent particles, without local fields or spin–orbit coupling. The free electrons' damping isn't calculated, but taken as 0.1 eV. The transitions between bands are smeared by 0.1 eV, and their lifetimes, which would smooth peaks and dips, are left out.", "A reflectance is a flat surface's at normal incidence, and the colour is that of its mirror reflection in daylight. They and ε are means over polarisations. The film is free-standing and has that mean ε, and the sunlight is AM1.5G. The sphere is far smaller than the wavelength, and a value for a range is a mean over photon energy. The dip is the lowest clear local minimum from 390 to 750 nm, and its place is only rough.", "r²SCAN misplaces the f levels of La, so the transitions from or to them are unreliable.", "The lowest plasmon is taken as the first energy at which ε₁ rises through zero with an ε₂ under 2, or under 5 if that zero is sharp. The strongest peak of energy loss can lie far higher. Over 8 eV ε₁ often grazes zero, so the plasmon can be many eV wide, and another zero could have counted. Its energy hasn't been tested against measurement."], "values": {"unscreened_plasma_energy_of_free_electrons_eV": 4.54, "least_unscreened_plasma_energy_over_polarisations_eV": 3.44, "polarisation_of_plasmon_and_onset": "across c", "lowest_plasmon_eV": 13.96, "interband_onset_eV": null, "reflectance_percent": {"450 nm": 60, "550 nm": 59, "633 nm": 57, "650 nm": 58}, "permittivity_at_633_nm": {"ε1": 0.51, "ε2": 24}, "dip_in_reflectance": {"wavelength_nm": 630, "reflectance_percent": 57}, "interband_ε2": {"0.5 eV": 128, "0.75 eV": 59, "1 eV": 39, "1.25 eV": 30, "1.5 eV": 27, "2 eV": 24, "3 eV": 23, "5 eV": 7.3}, "colour_CIELAB": {"L*": 81, "a*": -1, "b*": -2, "C*": 2}, "sunlight_absorbed_by_an_opaque_piece_percent": 35, "daylight_through_a_10_nm_film_percent": 17, "width_of_hyperbolic_range_eV": 0.0, "absorption_of_a_small_sphere_in_water_um2_per_um3": {"400 to 700 nm": 10, "700 to 1350 nm": 4.1}, "mean_interband_ε2_from_800_to_2500_nm": 50}, "structure": {"cell": {"a": 4.406, "c": 7.636}, "sites": [["La", "1a", 0, 0, 0], ["Cu", "1b", 0, 0, 0.5], ["Ga", "2h", 0.5, 0.5, 0.1589], ["Ga", "4i", 0, 0.5, 0.3328]], "relaxed_in": "r²SCAN", "starting_structure": "a calculated one from the Alexandria database"}, "ground_state": {"method": "r²SCAN", "program": "dft", "energy_above_hull_meV_per_atom": 0, "magnetic_order": "none"}, "notes_on_the_results": {"notes": ["The free electrons' plasma energy is 4.54 eV (5.0 across c and 3.4 along c). The plasmon is given for light polarised across c, where the crystal conducts best. With the transitions between bands, the lowest plasmon lies at 13.96 eV, where that polarisation's ε₁ rises through zero and ε₂, with the free electrons' part, is 0.26.", "For light polarised across c, the ε₂ of the transitions between bands is already over 1 at 0.3 eV, the lowest energy that is looked at, so no onset is given. A clear window, in which it stays under 1 just above the plasmon, is looked for only where the plasmon lies under 5 eV.", "At 633 nm, by axis, ε is −4.0 + 24i across c and 9.5 + 24i along c. Depending on the polarisation, it reflects 60% across c and 53% along c, a contrast of 7 points.", "The absorption of a small sphere of it in water has no strong, clear peak between 0.5 and 5 eV, but rises to 62 μm² per μm³ by 5 eV. The sphere's plasmon needs ε₁ near −3.5 and a small ε₂.", "From 0.68 eV to 2.85 eV, ε₁ is negative for one polarisation and positive for another. But to count as hyperbolic it has to be larger in size than ε₂ in both, and no such range is 0.05 eV wide. Within that stretch it comes nearest at 1.77 eV, where ε is −7.6 + 23i across c and 8.5 + 25i along c."]}, "run_times": {"this_property": ["r²SCAN single point with independent-particle optics (8 atoms, 384 k-points, 56 empty bands, k·p interpolation between the k-points): 19 min on 4 vCPUs (AMD EPYC)."]}}